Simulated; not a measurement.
{"property": "capture of carriers at a defect's level", "host": "germanium", "formula": "Ge", "space_group": "Fd-3m", "defect": "Bi on a site of Ge next to P on a site of Ge", "symbol": "Bi_Ge–P_Ge", "level": "(+2/+1)", "series": ["Capture at the levels of Bi_Ge–P_Ge in germanium", "Capture at the (+2/+1) level of Bi_Ge in germanium, alone and with a neighbouring defect", "Capture at the (+2/+1) level of P_Ge in germanium, alone and with a neighbouring defect"], "method": "Every value is calculated by DFT, and not measured, in our plane-wave PAW DFT code. Each is under its method's name: the screened hybrid HSE06; DD-r²SCAN, which is r²SCAN with a share of 1/ε∞ = 0.065 of unscreened exact exchange; the middle-range hybrid HISS; or plain r²SCAN, whose gap is too narrow. The cell has 216 sites, on the measured lattice (at 298 K, doi:10.1107/S0021889875010965), with a shifted 2×2×2 k-mesh and smooth cutoffs centred on 360 eV (HSE06 and HISS) and 390 eV (DD-r²SCAN and r²SCAN). The defect's runs and the band edges take large frozen cores for Ge. Each charge's start came from a search of many sites, shapes and spins in r²SCAN and HSE06, on an earlier build. HSE06 relaxed those starts. To find two states that a downhill path joins, one charge's structure is then given the other charge and relaxed. Each method relaxed both states at those spins, and followed each along the line through the minima, with closed shells kept unpolarised. Lower electronic states were searched for at both minima's structures, and not at the other points. The points take a looser SCF tolerance than the default, which moved a test's energy by under 0.2 meV. Where the carrier leaves its orbital on the defect, the difference of the two curves is extended as a straight line. Levels have Kumagai and Oba's correction (Phys. Rev. B 89, 195205), and count from that method's own band edges. Cross-sections follow Alkauskas, Yan and Van de Walle (Phys. Rev. B 90, 075202), on each method's anharmonic curves. All take HSE06's electron–phonon coupling with the bands within 26 meV of the edge, uncorrected for the cell's charge, and a point charge's Sommerfeld factor at HSE06's harmonic mean mass. That analysis is by our own code. There is no spin–orbit coupling, dispersion term, vibrational entropy or narrowing of the gap by vibrations.", "lab_check": {"result": "This kind missed most of the marks that were set before it was compared with measurements. Only its levels passed. The figures are HSE06's, mostly for Si, Ge and GaN, and no gate oxide or silicon nitride was checked.", "levels": "Passed in HSE06 and DD-r²SCAN, and missed in the other two. 55 of 57 were found, and missed by 0.13 eV on average (10% of the gap), and by up to 0.67. DD-r²SCAN's missed by 0.13, HISS's by 0.18 and r²SCAN's by 0.28. Differences within a host missed by 0.14 eV, which is 90% of their mean size, though those over 0.2 eV had the right sign in 93% of pairs. The only three in oxides (Ga₂O₃ and ZnO) were all about 0.4 eV too shallow (34 to 71% of their depth). HSE06's gaps of GaN and AlN are 8% too narrow, and the other hybrids' 5 to 16% too wide. Oxides' gaps may be further off.", "relaxation_energies": "Missed. 20 were too large by 0.17 eV on average (53% of the measured mean), as an offset and not a factor, and the other hybrids' were larger still. In GaN about 0.07 eV of that comes from how the measured ones are defined. Changes within a host were good to 28%, and those over 0.1 eV had the right sign in 96% of pairs. Ten phonon energies were 37% too low, largely as they leave out the ions beyond the cell.", "light": "Missed. All 16 energies were too low, by 0.45 eV on average (17%; DD-r²SCAN's missed by 12% and HISS's by 11%) and by up to 1.3 in ZnO, though changes over 0.2 eV within a host all had the right sign. Ten widths in GaN were within 11% on average, but their order was unreliable.", "cross_sections": "Missed badly. 30 of 44 got a value. The 16 that release under three times their relaxation energy were off by a median factor of 10, and by up to 10⁵. The other 14 were off by a median factor of about 6,000, and by up to 10¹⁰ or more, nearly all too low, as were all 7 at attractive centres.", "barriers": "Missed. The cross-sections' own had a value for only 11, which missed by 0.02 eV on average, or as much as their size. Of the 16 classical barriers on the curves, 8 were under 0.1 eV, and the rest were 0.12 to 2.3 eV. So a high barrier or a small cross-section here doesn't show that the real capture is slow."}, "known_error": "A random sample, of 69 levels of 25 defects, was repeated in HSE06 in a cell about twice as large, at one k-point. In gaps over 2 eV the levels moved by 0.3% of the gap on average, the relaxation energies by 1.5% of their mean and the barriers by 5% of theirs. In narrower gaps those were 1.3%, 7% and 27%, the last mostly in a few cases. Cross-sections typically moved under twofold, but at worst by over 10⁵ (in Ge). By the later, fuller set of those repeats, about one in nine distances between the minima, and one in seven Huang–Rhys factors, moved by 10% or more. Searching 26 crossings in all coordinates changed their barriers by about 20% of their mean, and lowered 5 by over 0.1 eV. In a small cell, VASP's HSE06 repeated 172 sums of the two relaxation energies to 0.3% of their mean in the wider gaps, and to 0.5% in the narrower. In one more it ended in another electronic state, and was 55% higher. A barrier that rests on an extended curve is rough. Searching 61 defects again, with three times the random moves, found a lower state at 7 of their 183 stable charges (4%).", "definitions": "Q is the mass-weighted distance along the straight line from the higher charge's minimum (x = 0) to the lower's (x = 1). A charge's relaxation energy is its energy at the other's structure above its own minimum. Its phonon energy is from the cell's curvature along Q about that minimum, and its Huang–Rhys factor counts the phonons in its relaxation. A barrier on the curves is the least classical energy at which the two states meet, with the carrier at its band's edge. Tunnelling or a crossing off the line can make a real activation energy far lower, and a repulsive centre's field adds to it. Marcus's is (released − λ)²/4λ, for the mean relaxation energy λ, where the two are within twofold. A capture is inverted if it releases more than the final charge's relaxation energy. Light's energies are vertical ones, between the level and that band's edge. They're given where they lie in the gap and both charges keep the carrier on the defect, and don't show that it glows. A width is at half height, for a Gaussian. It takes one vibration along the line for all those in the cell, and so is narrower than they would give wherever soft and stiff ones both take part. A cross-section is for direct capture by many phonons alone, into one final structure, and is the coefficient over √(3kT/m), with the density-of-states mass. It leaves out capture through excited or hydrogen-like states, other vibrations, Auger capture and light, so a real one can be far larger. The carrier is taken to be in its band, though many oxides trap holes by themselves. A host's atom between the sites, with an empty site beside it, has sometimes just swung aside by about 1 Å, with its bonds whole. A small v is a vacancy.", "notes_with_values_in_HSE06_unless_they_name_another_method": ["Some of these results are doubtful; see the notes after them."], "band_gap_eV": {"HSE06": 0.79, "DD-r²SCAN": 0.7, "HISS": 1.06, "r²SCAN": 0.45}, "level_above_valence_band_eV": {"HSE06": 0.33, "DD-r²SCAN": 0.23, "HISS": 0.49, "r²SCAN": 0.09}, "distance_between_the_minima_u½Å": {"HSE06": 2.96, "DD-r²SCAN": 2.97, "HISS": 2.87, "r²SCAN": 2.74}, "longest_move_of_an_atom_Å": {"HSE06": 0.25, "DD-r²SCAN": 0.25, "HISS": 0.26, "r²SCAN": 0.22}, "states": [{"charge": 2, "net_spin_μB": 0, "structure_in_HSE06": "One Bi lies on a 4-fold site of Ge, with 1 P at 2.64 Å and 3 Ge at 2.70 Å. One P lies on a 4-fold site of Ge, with 3 Ge at 2.41 Å and 1 Bi at 2.64 Å. Those two atoms are 2.64 Å apart.", "relaxation_energy_eV": {"HSE06": 0.22, "DD-r²SCAN": 0.21, "HISS": 0.27, "r²SCAN": 0.17}, "phonon_energy_meV": {"HSE06": 15, "DD-r²SCAN": 15, "HISS": 17, "r²SCAN": 14}, "Huang_Rhys_factor": {"HSE06": 14.0, "DD-r²SCAN": 14.0, "HISS": 15.0, "r²SCAN": 12.0}}, {"charge": 1, "net_spin_μB": 1, "structure_in_HSE06": "One Bi lies on a 4-fold site of Ge, with 3 Ge at 2.70 Å and 1 P at 2.78 Å. One P lies 0.42 Å from a 4-fold site of Ge, with 3 Ge at 2.36 Å and 1 Bi at 2.78 Å. Those two atoms are 2.78 Å apart.", "relaxation_is_a_rough_one_from_an_extended_curve_in": "HSE06, DD-r²SCAN, HISS and r²SCAN", "relaxation_energy_eV": {"HSE06": 0.13, "DD-r²SCAN": 0.15, "HISS": 0.18, "r²SCAN": 0.1}, "phonon_energy_meV": {"HSE06": 11, "DD-r²SCAN": 11, "HISS": 13, "r²SCAN": 10}, "Huang_Rhys_factor": {"HSE06": 12.0, "DD-r²SCAN": 13.0, "HISS": 14.0, "r²SCAN": 9.7}}], "electron_capture": {"reaction": "Bi_Ge–P_Ge(+2) + e⁻ → Bi_Ge–P_Ge(+1)", "centre": "attractive", "energy_released_eV": {"HSE06": 0.47, "DD-r²SCAN": 0.48, "HISS": 0.57, "r²SCAN": 0.35}, "barrier_rests_on_an_extended_curve_in": "HSE06, DD-r²SCAN, HISS and r²SCAN", "barrier_on_the_curves_eV": {"HSE06": "0.2 to 0.3, by where the extension begins", "DD-r²SCAN": 0.23, "HISS": 0.31, "r²SCAN": 0.21}, "Marcus's_barrier_eV": {"HSE06": 0.12, "DD-r²SCAN": 0.12, "HISS": 0.13, "r²SCAN": 0.09}, "absorbed_light_that_frees_the_carrier_eV": {"HSE06": 0.68, "DD-r²SCAN": 0.69, "HISS": 0.84}, "doubts_on_the_cross_section": "An attractive centre often captures much faster through its hydrogen-like states.", "direct_multiphonon_cross_section_at_300_K_cm²": {"DD-r²SCAN": 9.8e-16, "HISS": 1.1e-16, "r²SCAN": 2.3e-15}, "its_range_among_the_hybrids_in_decades": 0.9, "in_HSE06": {"coupling_eV_per_u½Å": 0.031, "coupling_taken_at": "Bi_Ge–P_Ge(+1)", "Sommerfeld_factor_at_300_K": 7.4}}, "hole_capture": {"reaction": "Bi_Ge–P_Ge(+1) + h⁺ → Bi_Ge–P_Ge(+2)", "centre": "repulsive", "energy_released_eV": {"HSE06": 0.33, "DD-r²SCAN": 0.23, "HISS": 0.49, "r²SCAN": 0.09}, "barrier_on_the_curves_eV": {"HSE06": 0.01, "DD-r²SCAN": 0.0, "HISS": 0.03, "r²SCAN": 0.0}, "Marcus's_barrier_eV": {"HSE06": 0.03, "DD-r²SCAN": 0.0, "HISS": 0.08, "r²SCAN": 0.0}, "emitted_light_eV": {"HSE06": 0.11, "HISS": 0.22}, "its_width_at_0_K_eV": {"HISS": 0.17}, "no_cross_section": "No usable electron–phonon coupling was obtained."}, "agreement_between_methods": {"the_level_lies": {"in the gap's lower half": "HSE06, DD-r²SCAN, HISS and r²SCAN"}, "the_lower_barrier_on_the_curves_is": {"the hole's": "DD-r²SCAN, HISS and r²SCAN"}, "the_electron's_capture_is": {"inverted": "HSE06, DD-r²SCAN, HISS and r²SCAN"}, "the_hole's_capture_is": {"inverted": "HSE06, DD-r²SCAN and HISS", "not inverted": "r²SCAN"}, "range_of_λ_among_the_hybrids_as_percent_of_its_mean": 26}, "atoms_in_HSE06": {"orbital_that_takes_the_carrier": "By Löwdin's projections at x = 0.5 and one k-point, which can make like atoms differ, it has 18% on Bi1 (mostly s), 18% on P1 (mostly p), 8% on Ge6 (mostly p), 8% on Ge5 (mostly p) and 8% on Ge4 (mostly p), and 15% on the half of the atoms that is furthest from the defect.", "bonds_and_near_distances_that_change_most_Å_from_+2_to_+1": ["Bi1–P1 2.639 → 2.776", "Ge2–P1 2.409 → 2.364", "Ge3–P1 2.409 → 2.364", "Ge1–P1 2.408 → 2.364", "Ge5–Ge8 2.452 → 2.427", "Ge7–Ge6 2.452 → 2.427"], "columns": "atom | place at x = 0, in Å from the defect's middle | move to x = 1, in Å | moments at x = 0 and 1, in μB", "nearest_atoms": ["Bi1 | 0.76 -0.76 0.76 | -0.06 0.06 -0.06 | 0.00 0.14", "P1 | -0.76 0.76 -0.76 | -0.14 0.14 -0.14 | 0.00 0.23", "Ge1 | 0.73 2.10 -2.10 | -0.03 0.03 -0.03 | 0.00 0.01", "Ge2 | -2.10 2.10 0.73 | -0.03 0.03 -0.03 | 0.00 0.01", "Ge3 | -2.10 -0.73 -2.10 | -0.03 0.03 -0.03 | 0.00 0.01", "Ge4 | -0.83 -2.30 2.30 | 0.07 0.00 0.00 | 0.00 0.07", "Ge5 | 2.30 0.83 2.30 | 0.00 -0.07 0.00 | 0.00 0.07", "Ge6 | 2.30 -2.30 -0.83 | 0.00 0.00 0.07 | 0.00 0.07", "Ge7 | 3.61 -3.61 0.77 | 0.02 -0.02 0.01 | 0.00 0.02", "Ge8 | 3.61 -0.77 3.61 | 0.02 -0.01 0.02 | 0.00 0.02"]}, "curves_in_HSE06": {"columns": "x | Q in u½Å | the cell's energy in eV above its own minimum, of Bi_Ge–P_Ge(+2) | of Bi_Ge–P_Ge(+1). Brackets mark a point that the curve leaves out, as one charge's electrons are changing their state there or before it, and a dash one that wasn't obtained.", "points": ["-2.98 | -8.84 | 2.621 | –", "-2.25 | -6.66 | 1.418 | –", "-1.52 | -4.51 | 0.619 | (0.840)", "-0.78 | -2.30 | 0.153 | (0.363)", "0.00 | 0.00 | 0.000 | (0.125)", "0.25 | 0.74 | 0.014 | 0.074", "0.50 | 1.48 | 0.057 | 0.034", "0.75 | 2.22 | 0.126 | 0.009", "1.00 | 2.96 | 0.218 | 0.000", "2.02 | 5.97 | 0.801 | 0.140", "3.11 | 9.22 | (1.455) | 0.581", "4.32 | 12.80 | (1.930) | 1.198", "5.53 | 16.38 | – | 2.063"]}, "host_crystal": {"primitive_cell_Å": ["0.0000 2.8289 -2.8289", "-2.8285 -2.8288 0.0000", "0.0000 2.8289 2.8289"], "supercell_matrix": [[3, 6, 3], [3, 0, 3], [3, 0, -3]], "nearest_image_Å": 17, "means_over_directions_in_HSE06": {"optical_permittivity": 15.36, "static_permittivity": 15.4}, "masses_of_one_band_and_valley_in_HSE06": {"electron": {"density_of_states": 0.21, "harmonic_mean": 0.12}, "hole": {"density_of_states": 0.39, "harmonic_mean": 0.077}}}, "notes_on_the_results": {"notes_with_values_in_HSE06_unless_they_name_another_method": ["Bi_Ge–P_Ge(+1) is never the lowest charge (a negative U), by at least 0.07 eV: +2 and 0 are equal at 0.25 eV from the valence band's edge.", "In the search for starts this pair at +2 lay above its separated parts at every Fermi level, so there it isn't bound, and would last only while they can't move."]}, "run_times": ["HSE06 relaxation and search for lower electronic states in our DFT code, 3 runs (216 atoms): 33 to 47 s each on one H100.", "HSE06 in our DFT code: both charges' relaxations, the points of both curves, and the searches for lower electronic states (216 atoms): 395 s on one H100.", "HSE06 relaxation of the perfect supercell, and band edges in the primitive cell, in our DFT code (216 atoms): 15 s on one H100.", "HSE06 electron–phonon couplings with the band edges in our DFT code (216 atoms): 284 s on one H100.", "DD-r²SCAN in our DFT code: both charges' relaxations, the points of both curves, and the searches for lower electronic states (216 atoms): 565 s on one H100.", "DD-r²SCAN relaxation of the perfect supercell, and band edges in the primitive cell, in our DFT code (216 atoms): 21 s on one H200.", "HISS in our DFT code: both charges' relaxations, the points of both curves, and the searches for lower electronic states (216 atoms): 420 s on one H100.", "HISS relaxation of the perfect supercell, and band edges in the primitive cell, in our DFT code (216 atoms): 36 s on one H200.", "r²SCAN in our DFT code: both charges' relaxations, the points of both curves, and the searches for lower electronic states (216 atoms): 4,259 s on 32 vCPUs (AMD EPYC 9755).", "r²SCAN relaxation of the perfect supercell, and band edges in the primitive cell, in our DFT code (216 atoms): 46 s on 32 vCPUs (AMD EPYC)."]}